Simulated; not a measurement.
{"formula": "VCrB3", "space_group": "Cmcm", "property": "orbital make-up of the electronic states", "method": {"name": "r²SCAN, with Löwdin's projections of the states", "program": "our DFT code", "known_error": "In our tests on 61 crystals, our DFT code and VASP agreed within 0.05 eV on a centre and 1 point on a share nine times in ten, but another choice of orbitals often changes a share by 10 to 60% of itself, and typically moves a centre by 0.1 eV, or by 0.3 for an early metal's d and 0.7 for a metal's p."}, "notes": ["Our DFT code projects the states on free atoms' orbitals, made orthogonal by Löwdin's method, and our own script averages over energy, so counts and shares are approximate.", "A shell's centre is the mean energy of the middle 80% of its filled states, over all its element's atoms, and its marks are the means around their 10% and 90% points. Its count includes its share of the bonds, so a formally empty shell has one too.", "Energies are from the Fermi level, and states are counted down to −17 eV. A shell may have gaps between its marks, so its centre is a mean and needn't be a level. Weight in a distant band can pull a mark far out, and the centre too.", "Densities of states are of both spins, and are converged to about 5%, except beside narrow peaks and in dips. Those at the Fermi level are averaged over about 0.1 eV, so beside a steep edge they take in its tail.", "The rest of the states lies in shells that aren't named, such as most elements' outer s, or in no orbital, as between the atoms. Most metals' empty p shells aren't projected on, so their neighbours' counts and shares take in part of that weight.", "The remaining notes are on the crystal's structure and ground state.", "r²SCAN can give a metal moments that are too large, or that the real one lacks, and can choose the wrong order."], "structure": {"cell": {"a": 2.994, "b": 18.133, "c": 2.957}, "sites": [["V", "4c", 0, 0.0716, 0.25], ["Cr", "4c", 0, 0.7964, 0.25], ["B", "4c", 0, 0.3806, 0.25], ["B", "4c", 0, 0.4761, 0.25], ["B", "4c", 0, 0.672, 0.25]], "relaxed_in": "r²SCAN", "starting_structure": "a calculated one, made by putting other elements into a structure from the Materials Project or the Crystallography Open Database and relaxing it with the learned potential PET-OMat"}, "values": {"filled_shells": {"V 3d": {"electrons_per_atom": 3.9, "centre_eV": -3.34, "lower_mark_eV": -8.1, "upper_mark_eV": -0.5}, "Cr 3d": {"electrons_per_atom": 5.1, "centre_eV": -2.7, "lower_mark_eV": -6.3, "upper_mark_eV": -0.4}, "B 2p": {"electrons_per_atom": 2.6, "centre_eV": -5.8, "lower_mark_eV": -10.6, "upper_mark_eV": -2.9}}, "states_at_the_fermi_level_per_eV_per_atom": 0.4, "mean_states_per_eV_per_atom_in_ranges_from_the_fermi_level": {"−1.5 to 0 eV": 0.34, "−0.3 to 0 eV": 0.48, "0 to 0.3 eV": 0.34, "0 to 1.5 eV": 0.6}, "shares_at_the_fermi_level_percent": {"Cr 3d": 51, "V 3d": 38, "B 2p": 9, "the rest": 2}, "states_at_the_fermi_level_per_eV_per_atom_of_its_element": {"V 3d": 0.74, "Cr 3d": 1.02, "B 2p": 0.06}}, "ground_state": {"method": "r²SCAN", "program": "our DFT code", "energy_above_hull_meV_per_atom": 0, "magnetic_order": "antiferromagnetic"}, "notes_on_the_results": {"notes": ["Within 1.5 eV of the Fermi level the density of states, per eV and atom and averaged over about 0.1 eV, is highest (1.13) at the upper end of that range. Within 1.5 eV of the Fermi level it is lowest (0.15) at −1.10 eV."]}, "run_times": {"this_property": ["Our DFT code, r²SCAN single point with density of states (20 atoms, 324 k-points, 2,048-point k-mesh for the density of states, spin-polarised): 2.8 min on 16 vCPUs (AMD EPYC)."]}}